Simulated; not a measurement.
{"property": "core-level binding energies and their shifts (XPS)", "surface": "bare Ge(100), with buckled dimers (p(2×2))", "species": "EtOH (ethanol), adsorbed whole. Its O is bonded to 1 Ge of the surface.", "structure_from": "r²SCAN+rVV10 in our DFT code relaxed it, after a search with a learned potential. It's the lowest structure found in which the adsorbate stays whole, and its reactions, which may lead lower, weren't searched for. In that functional it lies at -0.97 eV from the clean slab and the free adsorbate.", "series": ["Core levels after adsorption of water and the alcohols, ROH, on bare Ge(100), with buckled dimers (p(2×2)), changing the group R", "Core levels after adsorption of ethyl compounds, EtX, on bare Ge(100), with buckled dimers (p(2×2)), changing the head group X", "Core levels after adsorption of EtOH on the bare (100) faces of group IV, changing the crystal", "Core levels after adsorption of EtOH on Ge(100), changing how the surface is ended"], "slab": "The slab was cut from the bulk crystal, with 7 atomic layers and an H-capped back. The lowest 2 layers and their H are held. Here its cell has 56 Ge, 22 H, 2 C and O in all, on 1.28 nm², which makes 0.78 of the added species per nm². The p(2×2) buckling stands in for the real face's closely related c(4×2).", "definition": "A binding energy is the energy that takes one electron out of that atom's core shell, with the other electrons relaxed and the nuclei held, as in the main line of an X-ray photoelectron spectrum (XPS). It counts from the clean face's vacuum level, with the substrate's own lines held where they are on the clean face, as spectra are aligned in practice. A measured spectrum counts from the sample's Fermi level, and so lies several eV lower, so it's the distances between the lines here, the substrate's included, that compare with one. A shift is this line less the other, so that a positive one is a higher binding energy. Its initial-state part is the change in the depth of the shell's Kohn–Sham level without a hole, and its final-state part is the rest, which is negative where the hole is better screened. Satellites, multiplets and vibrations are left out.", "method": "Plane-wave PAW DFT in VASP 6.6.1, in r²SCAN, HSE06 and PBEsol, all on that one structure, with a cutoff of 450 eV, real-space projectors, Gaussian smearing of 0.05 eV, a shifted 2×2 mesh, and the Coulomb kernel cut off across the vacuum. The PAW files are Ge_d, H, C and O. Each energy is the difference of two self-consistent total energies, with and without the hole (ΔSCF). The hole is spherical and has no spin, and the rest of the core is frozen. The runs have no spin. The electron leaves the slab. Our own classical correction turns the thin slab, with a hole in every cell, into a thick solid with one hole. It treats the hole as a charge in a layered dielectric (after Komsa and Pasquarello, Phys. Rev. Lett. 110, 095505, 2013), whose permittivity is the slab's own answer to a field in r²SCAN. With a hole the bands' fillings are held, with few or no empty bands, so VASP's warnings of too few bands and of their order are expected. The energy is minimised until a step gains under 3 meV, or for at most 16 steps (twice, if those still gain over 30), in PBEsol from the ground state's orbitals, and then in each other functional from the last one's. That aims at the state which grows out of the ground state, though where the hole pulls an empty level down, electrons can drift into it. Ge's 3d shell is in the valence, so a hole in its 3p shell stands in for one in 3d. HSE06 took one point of that mesh, plus r²SCAN's change from there to the whole mesh. Charges are Bader's, from critic2, and count the hole's own. They're only a rough guide to a shift, since a hole makes its atom's basin swell, and the border between two atoms of one element moves easily. So a species' gain of Bader electrons overstates what the hole draws from the slab, most of all where its atom is bonded to the surface. A bond here is a distance within about 0.4 Å of the sum of two covalent radii.", "scale": "The calculation gives only differences, so each functional is made to match one measured line of each element, which no shift depends on: O 1s at 539.9 eV in H2O gas (as given by Ozaki et al., 2016); C 1s at 290.84 eV in CH4 gas (as given by Wang and Chong, 2025); Ge 3d5/2 at 36.85 eV in GeH4 gas (our estimate from the unresolved doublet's 36.9 eV in Perry and Jolly, 1973, on a later calibration).", "known_errors": "Our lab check was on bare and ended faces of Si, Ge, diamond and SiC, small organic molecules on Si and Ge, and bare III–V faces. r²SCAN missed 31 measured shifts between two lines of one element in one sample by 0.12 eV on average, or 25% of their mean size (HSE06 by 0.12 eV and PBEsol by 0.14 eV), and by 0.6 at most, and had the right sign in 24 of the 25 of 0.2 eV or more. It missed 6 distances between lines of unlike elements by 0.17 eV on average, or 0.06% (HSE06 by 0.16 eV and PBEsol by 0.24 eV), and by 0.3 at most. In a change of those from one species or surface to another it missed by 0.23 eV, or 25% of the changes' mean size. That met our own marks. On the molecules by which we chose the PAW files, r²SCAN's shifts differed on average from those of all-electron PySCF, whose whole core relaxes, by 0.03 eV for O (2%; 8 molecules; 0.05 eV in the final-state part alone), 0.05 eV for C (1%; 10 molecules; 0.03 eV in the final-state part alone) and 0.04 eV for Ge (1%; 5 molecules; 0.10 eV in the final-state part alone). In tests on a few insulators and semiconductors, a line moved by 0.03 eV on average and 0.16 at most with the holes twice as far apart, at the same coverage (21 holes, in PBEsol); by 0.03 eV on average and 0.10 at most with a thicker slab (9 holes, in PBEsol); by 0.01 eV on average and 0.08 at most with a finer k-mesh (15 holes, in PBEsol); by 0.03 eV on average and 0.13 at most with a cutoff of 600 eV and exact projectors (9 holes, in r²SCAN). No shift of a surface species from a free molecule was checked against measurements, and such a one also has the error of the face's vacuum level. The lines are for this coverage, and include the field of the species in the other cells. In three PBEsol tests outside metals, a quarter of the coverage moved a line by 0.14 to 0.37 eV, or 14 to 27% of the species' change to the vacuum level. A line also depends on its structure: bonds 0.02 Å shorter moved one molecule's Hf 4f by 0.22 eV.", "substrate": {"about": "Its own lines are of a hole on one atom near the clean slab's middle, which is only 4 Å under its outermost atoms, moved by their initial-state shifts to the mean of that element's atoms there.", "binding_energy_eV": {"Ge 3d5/2": {"r²SCAN": 33.8, "HSE06": 33.82, "PBEsol": 33.82}}, "standard_deviation_of_those_atoms'_levels_in_r²SCAN_eV": {"Ge": 0.07}, "electronic_permittivity_in_the_slab's_middle_in_r²SCAN": 16.1, "change_of_the_vacuum_level_from_the_clean_face's_in_r²SCAN_eV": -0.61}, "lines": [{"line": "O 1s", "atom": "O1", "which_is": "O in EtOH, bonded to H and C, and to Ge of the surface", "atoms_like_it_with_itself": 1, "bond_lengths_ang": {"H": [0.97], "C": [1.46], "surface Ge": [2.12]}, "height_over_the_clean_face's_outermost_heavy_atom_ang": 1.3, "binding_energy_eV": {"r²SCAN": 538.83, "HSE06": 538.8, "PBEsol": 538.76}, "shifts": [{"from": "free EtOH's O bonded to H and C", "eV": {"r²SCAN": 0.07, "HSE06": 0.04, "PBEsol": -0.07}, "initial-state_part_in_r²SCAN_eV": 2.94, "final-state_part_in_r²SCAN_eV": -2.87}], "in_r²SCAN": {"bader_charge_without_and_with_the_hole_e": [-1.18, -0.77], "species'_gain_of_bader_electrons_with_the_hole": 0.25, "correction_for_the_hole's_images_already_included_eV": 2.47}}, {"line": "C 1s", "atom": "C2", "which_is": "C in EtOH, bonded to 2 H, O and C", "atoms_like_it_with_itself": 1, "bond_lengths_ang": {"H": [1.09, 1.09], "O": [1.46], "C": [1.5]}, "height_over_the_clean_face's_outermost_heavy_atom_ang": 1.3, "doubt": "Its energy was slow to settle, probably as electrons drifted into a level that the hole pulls down. So every functional's value may include some or all of that transfer, and a measured line may be split, or lie higher. ", "binding_energy_eV": {"r²SCAN": 291.78, "HSE06": 291.82, "PBEsol": 291.65}, "shifts": [{"from": "free EtOH's C bonded to 2 H, O and C", "eV": {"r²SCAN": -0.56, "HSE06": -0.56, "PBEsol": -0.7}, "initial-state_part_in_r²SCAN_eV": 1.58, "final-state_part_in_r²SCAN_eV": -2.14}], "in_r²SCAN": {"bader_charge_without_and_with_the_hole_e": [0.46, -0.62], "species'_gain_of_bader_electrons_with_the_hole": 0.2, "correction_for_the_hole's_images_already_included_eV": 2.54}}, {"line": "C 1s", "atom": "C3", "which_is": "C in EtOH, bonded to 3 H and C", "atoms_like_it_with_itself": 1, "bond_lengths_ang": {"H": [1.09, 1.09, 1.09], "C": [1.5]}, "height_over_the_clean_face's_outermost_heavy_atom_ang": 2.7, "binding_energy_eV": {"r²SCAN": 290.48, "HSE06": 290.46, "PBEsol": 290.42}, "shifts": [{"from": "free EtOH's C bonded to 3 H and C", "eV": {"r²SCAN": -0.25, "HSE06": -0.29, "PBEsol": -0.35}, "initial-state_part_in_r²SCAN_eV": 1.34, "final-state_part_in_r²SCAN_eV": -1.59}], "in_r²SCAN": {"bader_charge_without_and_with_the_hole_e": [0.07, -1.14], "species'_gain_of_bader_electrons_with_the_hole": 0.15, "correction_for_the_hole's_images_already_included_eV": 2.89}}, {"line": "Ge 3d5/2", "atom": "Ge4", "which_is": "surface Ge bonded to 3 Ge, and to O of the species", "atoms_like_it_with_itself": 1, "bond_lengths_ang": {"Ge": [2.47, 2.47, 2.56], "species O": [2.12]}, "height_over_the_clean_face's_outermost_heavy_atom_ang": -0.7, "binding_energy_eV": {"r²SCAN": 34.3, "HSE06": 34.38, "PBEsol": 34.27}, "shifts": [{"from": "the substrate's own line", "eV": {"r²SCAN": 0.5, "HSE06": 0.56, "PBEsol": 0.45}, "initial-state_part_in_r²SCAN_eV": 0.37, "final-state_part_in_r²SCAN_eV": 0.13}], "in_r²SCAN": {"bader_charge_without_and_with_the_hole_e": [0.26, 0.07], "correction_for_the_hole's_images_already_included_eV": 2.18}}], "agreement_of_the_functionals": {"shifts_whose_sign_they_agree_on": 3, "shifts_whose_sign_they_disagree_on": 0, "other_shifts_within_0.1_eV_of_zero_in_one_or_more": 1, "their_mean_span": "0.12 eV, or 35% of the shifts' mean size"}, "clean_face's_top_atoms'_binding_energies_in_r²SCAN_eV": ["Ge bonded to 3 Ge, 0.0 Å deep: 33.29", "Ge bonded to 4 Ge, 1.6 Å deep: 33.65", "Ge bonded to 3 Ge, 0.8 Å deep: 33.86"], "structure": {"about": "In Å, with z along the outward normal. The atoms with lines are numbered, and the rest of the species and the slab's nearest atoms follow.", "cell_ang": [[11.313, 0.0, 0.0], [0.0, 11.313, 0.0], [0.0, 0.0, 24.0]], "atoms": ["O1 0.00 0.00 0.00", "C2 -1.08 0.99 0.08", "C3 -1.60 1.07 1.49", "Ge4 0.72 -0.43 -1.94", "H -0.81 1.34 2.19", "H -2.05 0.12 1.79", "H -2.38 1.83 1.53", "H -1.85 0.72 -0.64", "H -0.61 1.92 -0.25", "H -0.34 -0.84 0.34", "Ge -1.35 -1.34 -2.94", "Ge 1.63 1.67 -2.86", "Ge 2.45 -2.18 -1.25", "Ge -3.25 3.54 -1.28", "Ge -2.30 -3.00 -1.29", "Ge 2.87 0.25 -4.46", "Ge -4.17 1.80 -2.87", "Ge 0.05 -2.61 -4.50"]}, "run_times": ["the ground state of a slab in VASP, in PBEsol and then r²SCAN, with its answer to a field (81 atoms): 1,345 s on 16 vCPUs (AMD EPYC).", "the ground state of a slab in VASP, in PBEsol and then r²SCAN and then HSE06 (81 atoms): 2,518 s on 16 vCPUs (AMD EPYC).", "a core hole of a slab in VASP, in PBEsol and then r²SCAN, 4 runs (81 atoms): 637 to 732 s each on 16 vCPUs (AMD EPYC, Intel Xeon).", "a core hole of a slab in VASP, in PBEsol and then r²SCAN and then HSE06, 4 runs (81 atoms): 1,170 to 2,550 s each on 16 vCPUs (AMD EPYC, Intel Xeon)."]}